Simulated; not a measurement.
{"formula": "Y3SbO7", "space_group": "Cmcm", "property": "core-level shift in X-ray photoemission", "of": {"line": "Sb 3d", "reference": "antimony, in space group 166"}, "method": {"name": "r²SCAN without spin–orbit coupling, with a core electron taken out of one atom in a supercell of 88 atoms, and the valence electrons relaxed (ΔSCF). Our own script subtracts the reference crystal's result", "program": "VASP 6.6.1, with our DFT code and pydefect 0.10.1 for a charged supercell's images", "known_error": "In our tests on 16 lines of oxides with a gap, 11 shifts were 0.4 to 1.5 eV above the measured ones, by 1.1 on average, and the others, which were Ti's and those of the narrow-gap Bi₂O₂Se, were up to 0.8 below them."}, "notes": ["The hole leaves the supercell charged. The screening part includes a correction of +0.50 eV for its periodic images, with the electrons' permittivity of 3.9 that our DFT code gives in r²SCAN.", "Counted from the valence band's top, as the known error's measurements of such crystals are too, a shift tells as much of that top as of the atom's charge. Counted from the Fermi level, as most spectra are, the line would lie higher by up to that top's real distance from the conduction band. The top is r²SCAN's, whose error differs between kinds of state, so a small shift between two crystals with unlike tops may be the functional's.", "A positive shift is a higher binding energy than the reference's. The initial-state part is from the level's depth in the ground state, and the screening part is positive where the hole is screened less well than in the reference. Satellites, vibrations and surfaces are left out.", "The level's depth is from the crystal's own cell, and the screening part from two runs of the supercell with the same settings, with the hole and without. There the hole's atom is a species of its own, and the others may have softer PAW files.", "The reference was calculated at its measured structure.", "The remaining notes are on the crystal's structure and ground state.", "The gap in r²SCAN is typically 20 to 30% too narrow, by our tests."], "caution": "The crystal's structure or ground state is in some doubt; see the notes after the results.", "structure": {"cell": {"a": 7.422, "b": 10.495, "c": 7.462}, "sites": [["Y", "4a", 0, 0, 0], ["Y", "8g", 0.2343, 0.2656, 0.25], ["Sb", "4b", 0, 0.5, 0], ["O", "4c", 0, 0.1376, 0.25], ["O", "4c", 0, 0.4322, 0.25], ["O", "4c", 0, 0.8703, 0.25], ["O", "16h", 0.1959, 0.3755, 0.5299]], "relaxed_in": "r²SCAN", "starting_structure": "a calculated one from the Materials Project"}, "values": {"binding_energy_from_the_valence_band_top_eV": 528.45, "binding_energy_shift_eV": 0.25, "initial_state_part_eV": -1.53, "screening_part_eV": 1.78, "counted_from": "the valence band's top", "reference_counted_from": "the Fermi level"}, "ground_state": {"method": "r²SCAN", "program": "our DFT code", "energy_above_hull_meV_per_atom": 0, "magnetic_order": "none"}, "notes_on_the_results": {"notes": ["The remaining notes are on the crystal's structure and ground state.", "Learned potentials relaxed some other structures of this formula and put them higher, and DFT didn't calculate them, so one may still be lower."]}, "run_times": {"this_property": ["Our DFT code, r²SCAN DFPT permittivity and Born charges with their ground state (22 atoms, 36 k-points, further k-points of its own for the field's response): 16 s on 16 vCPUs (Intel Xeon).", "pydefect, image-charge correction: 2 s on 4 vCPUs (AMD EPYC).", "Its runs, timed or not, include those on its reference."]}}